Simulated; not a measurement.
{"material": "SnS₂ on PtS₂", "family": "stacked monolayers of unlike semiconductors", "design": {"first": "PtS2", "second": "SnS2"}, "what": "The band offsets of one monolayer on another. The barrier for an electron is the second sheet's conduction edge less the first's, and for a hole the first's valence edge less the second's. Where a sheet's two faces are of different elements, the one named last faces the other sheet. A polar sheet's free structure may be given either way up. No sheet's stability was tested. Structures are Cartesian, in Å.", "method": "Each free sheet is relaxed in r²SCAN+rVV10 within its structure type, after a rough relaxation in PBEsol. Its band edges against the vacuum are HSE06's, with r²SCAN's shift by spin–orbit coupling. A slightly strained common cell, relaxed in r²SCAN+rVV10, adds the dipole that joining makes. It stands for a twisted or incommensurate stack, on which the spacing and binding depend. The sheets' mixing of states and screening of each other are left out, as are excitons, and an alloy is one ordered cell. All is in VASP, without spin polarisation.", "check_against_measurements": {"summary": "No barrier for electrons was scored against a measurement in this family. Five between dichalcogenides of Mo, W or Pt were missed by 0.07 eV on average (Baranowski 2017, Li 2021, Catanzaro 2023, Zhao 2024, Zhang 2025). The one that was found for another sheet, from MoS₂ into BN, is converted from two measurements for holes that disagree (Xing 2020, Huberich 2026), and the calculation is 1.3 eV under their mean. The barrier for holes failed its check, mostly through doubtful measurements that it missed by up to 2.8 eV, as from WSe₂ into SnS₂ (Zribi 2019). It was 0.4 to 0.5 eV too small into BN from three dichalcogenides (Ulstrup 2019, Sushko 2020, Magorrian 2022), and 0.4 too large from MoSe₂ into PbI₂ (Xiao 2020). From WS₂ into GaS it is 0.97 eV, against 0.58 for stoichiometric GaS and 0.92 for a sulphur-poor film (Lu 2021). The least change below is a guess from those misses. No binding energy was checked.", "properties": {"barrier for electrons": {"bar": "unchecked", "least_change_taken_as_resolved": "0.6 eV"}}, "failed": {"barrier for holes": "an error in a change of 1.12 eV, against a bar of 0.35 and 1.07 for predicting no change, mostly through three doubtful measurements among nine"}}, "caution": "Some of these results are doubtful; see the notes after them.", "first": {"name": "PtS2", "formula": "PtS2", "structure_type": "octahedra, like CdI₂", "edges_against_the_facing_vacuum_eV": {"r2SCAN": {"valence": -6.638, "conduction": -4.574}, "HSE06": {"valence": -7.033, "conduction": -4.344}, "HSE06_with_spin_orbit_shift": {"valence": -6.944, "conduction": -4.323}}, "edges_in_this_cell's_zone": ["0.49 Å⁻¹ from Γ", "0.46 Å⁻¹ from Γ"], "gap_eV": 2.621, "least_direct_gap_eV": 2.742, "vacuum_rise_from_far_to_facing_side_eV": -0.0, "before_relaxing": {"symbols": ["S", "Pt", "S"], "cell": [[3.4463, 0.0, 0.0], [-1.72315, 2.984583, 0.0], [0.0, 0.0, 16.719636]], "positions": [[-0.0, 1.989722, 7.0], [0.0, 0.0, 8.359818], [1.72315, 0.994861, 9.719636]]}, "relaxed": {"symbols": ["S", "Pt", "S"], "cell": [[3.526141, 0.0, 0.0], [-1.76307, 3.053728, 0.0], [0.0, 0.0, 16.491463]], "positions": [[-0.0, 2.035818, 7.0], [-0.0, 0.0, 8.245732], [1.76307, 1.017909, 9.491463]]}}, "second": {"name": "SnS2", "formula": "SnS2", "structure_type": "octahedra, like CdI₂", "edges_against_the_facing_vacuum_eV": {"r2SCAN": {"valence": -7.094, "conduction": -5.125}, "HSE06": {"valence": -7.396, "conduction": -4.936}, "HSE06_with_spin_orbit_shift": {"valence": -7.391, "conduction": -4.934}}, "edges_in_this_cell's_zone": ["0.28 Å⁻¹ from Γ", "M"], "gap_eV": 2.457, "least_direct_gap_eV": 2.74, "vacuum_rise_from_far_to_facing_side_eV": 0.0, "before_relaxing": {"symbols": ["S", "Sn", "S"], "cell": [[3.4892, 0.0, 0.0], [-1.7446, 3.021736, 0.0], [0.0, 0.0, 16.753491]], "positions": [[-0.0, 2.014491, 7.0], [0.0, 0.0, 8.376745], [1.7446, 1.007245, 9.753491]]}, "relaxed": {"symbols": ["S", "Sn", "S"], "cell": [[3.656027, 0.0, 0.0], [-1.828014, 3.166213, 0.0], [0.0, 0.0, 16.933342]], "positions": [[-0.0, 2.110808, 7.0], [-0.0, 0.0, 8.466671], [1.828014, 1.055404, 9.933342]]}}, "alignment": "type II, with electrons in SnS₂ and holes in PtS₂, 1.95 eV apart", "barriers_from_first_into_second_eV": {"electron": -0.668, "hole": 0.504}, "stack": {"principal_strains": [[-0.0019, -0.0019], [0.0019, 0.0019]], "spacing_A": 3.397, "rigid_binding_meV_per_A2": 13.37, "rise_of_second_sheet_by_the_dipole_eV": -0.057, "before_relaxing": {"symbols": ["S", "Pt", "S", "S", "Pt", "S", "S", "Pt", "S", "S", "Pt", "S", "S", "Pt", "S", "S", "Pt", "S", "S", "Pt", "S", "S", "Pt", "S", "S", "Pt", "S", "S", "Pt", "S", "S", "Pt", "S", "S", "Pt", "S", "S", "Pt", "S", "S", "Sn", "S", "S", "Sn", "S", "S", "Sn", "S", "S", "Sn", "S", "S", "Sn", "S", "S", "Sn", "S", "S", "Sn", "S", "S", "Sn", "S", "S", "Sn", "S", "S", "Sn", "S", "S", "Sn", "S", "S", "Sn", "S"], "cell": [[12.689289, 0.0, 0.0], [6.344645, 10.989249, 0.0], [0.0, 0.0, 22.826805]], "positions": [[11.22514, 8.735045, 7.0], [9.760991, 10.143922, 8.245732], [9.272942, 8.171493, 9.491463], [14.641487, 7.889718, 7.0], [13.177338, 9.298595, 8.245732], [12.689289, 7.326167, 9.491463], [5.368545, 7.044391, 7.0], [16.593685, 8.453268, 8.245732], [16.105636, 6.48084, 9.491463], [8.784892, 6.199064, 7.0], [7.320744, 7.607941, 8.245732], [6.832694, 5.635513, 9.491463], [12.201239, 5.353737, 7.0], [10.737091, 6.762615, 8.245732], [10.249041, 4.790186, 9.491463], [2.928297, 4.50841, 7.0], [14.153438, 5.917288, 8.245732], [13.665388, 3.944859, 9.491463], [6.344644, 3.663084, 7.0], [4.880496, 5.071961, 8.245732], [4.392446, 3.099532, 9.491463], [9.760991, 2.817757, 7.0], [8.296843, 4.226634, 8.245732], [7.808793, 2.254206, 9.491463], [13.177338, 1.97243, 7.0], [11.71319, 3.381307, 8.245732], [11.22514, 1.408879, 9.491463], [3.904396, 1.127103, 7.0], [2.440248, 2.53598, 8.245732], [1.952199, 0.563552, 9.491463], [7.320743, 0.281776, 7.0], [5.856595, 1.690654, 8.245732], [11.71319, 10.707474, 9.491463], [17.081735, 10.425698, 7.0], [9.272942, 0.845327, 8.245732], [15.129537, 9.862147, 9.491463], [7.808793, 9.580371, 7.0], [0.0, 0.0, 8.245732], [5.856595, 9.01682, 9.491463], [15.11417, 7.496167, 15.826805], [16.171611, 9.327707, 14.360134], [14.056729, 9.327708, 12.893463], [11.941848, 5.664625, 15.826805], [12.999289, 7.496166, 14.360134], [10.884407, 7.496166, 12.893463], [11.941848, 2.001542, 15.826805], [12.999289, 3.833083, 14.360134], [10.884407, 3.833084, 12.893463], [8.769526, 7.496167, 15.826805], [9.826967, 9.327707, 14.360134], [7.712085, 9.327708, 12.893463], [8.769526, 3.833084, 15.826805], [9.826967, 5.664624, 14.360134], [7.712085, 5.664625, 12.893463], [8.769526, 0.170001, 15.826805], [9.826967, 2.001541, 14.360134], [7.712085, 2.001542, 12.893463], [5.597204, 5.664625, 15.826805], [6.654644, 7.496166, 14.360134], [4.539763, 7.496166, 12.893463], [5.597204, 2.001542, 15.826805], [6.654644, 3.833083, 14.360134], [4.539763, 3.833084, 12.893463], [11.941848, 9.327708, 15.826805], [6.654644, 0.17, 14.360134], [4.539763, 0.170001, 12.893463], [2.424882, 3.833084, 15.826805], [3.482322, 5.664624, 14.360134], [14.056729, 5.664625, 12.893463], [2.424882, 0.170001, 15.826805], [3.482322, 2.001541, 14.360134], [1.36744, 2.001542, 12.893463], [5.597204, 9.327708, 15.826805], [0.31, 0.17, 14.360134], [10.884407, 0.170001, 12.893463]]}, "relaxed": {"symbols": ["S", "Pt", "S", "S", "Pt", "S", "S", "Pt", "S", "S", "Pt", "S", "S", "Pt", "S", "S", "Pt", "S", "S", "Pt", "S", "S", "Pt", "S", "S", "Pt", "S", "S", "Pt", "S", "S", "Pt", "S", "S", "Pt", "S", "S", "Pt", "S", "S", "Sn", "S", "S", "Sn", "S", "S", "Sn", "S", "S", "Sn", "S", "S", "Sn", "S", "S", "Sn", "S", "S", "Sn", "S", "S", "Sn", "S", "S", "Sn", "S", "S", "Sn", "S", "S", "Sn", "S", "S", "Sn", "S"], "cell": [[12.689289, 0.0, 0.0], [6.344645, 10.989249, 0.0], [0.0, 0.0, 22.831929]], "positions": [[11.226427, 8.735161, 7.002511], [9.761164, 10.143416, 8.255054], [9.272446, 8.170489, 9.50665], [14.642523, 7.888293, 7.002383], [13.178792, 9.297488, 8.252527], [12.691833, 7.325842, 9.506305], [5.368479, 7.044177, 7.00384], [16.594372, 8.452676, 8.255412], [16.101444, 6.477435, 9.50489], [8.785921, 6.200822, 7.002213], [7.320701, 7.608657, 8.254635], [6.827225, 5.634737, 9.497487], [12.201335, 5.354986, 7.002188], [10.737708, 6.763731, 8.254055], [10.246421, 4.796527, 9.500941], [2.9267, 4.508249, 7.001927], [14.153126, 5.917238, 8.254414], [13.664777, 3.944653, 9.50688], [6.343985, 3.663357, 7.0], [4.879411, 5.071174, 8.251505], [4.390569, 3.094814, 9.495504], [9.761759, 2.818919, 7.002507], [8.29615, 4.228222, 8.249421], [7.809492, 2.256507, 9.490165], [13.175196, 1.973113, 7.002645], [11.712994, 3.382271, 8.25428], [11.225905, 1.414171, 9.501848], [3.902804, 1.12588, 7.00302], [2.438789, 2.535071, 8.253233], [1.954149, 0.562033, 9.504813], [7.321475, 0.280459, 7.001241], [5.856859, 1.690113, 8.248562], [11.720431, 10.703547, 9.497868], [17.082554, 10.423516, 7.002817], [9.274369, 0.84538, 8.250813], [15.134048, 9.864329, 9.502207], [7.80987, 9.580829, 7.003661], [0.000284, -0.000191, 8.255943], [5.855955, 9.016613, 9.506179], [15.113943, 7.497309, 15.829305], [16.172953, 9.327929, 14.364258], [14.050629, 9.32485, 12.898557], [11.941762, 5.664376, 15.827937], [12.999456, 7.49638, 14.362533], [10.884436, 7.495388, 12.895809], [11.941415, 2.000284, 15.830558], [13.000445, 3.832226, 14.362942], [10.886751, 3.827155, 12.89895], [8.767532, 7.498427, 15.830266], [9.826214, 9.326726, 14.36429], [7.712491, 9.328442, 12.89397], [8.769883, 3.833347, 15.831929], [9.82632, 5.664649, 14.365069], [7.721395, 5.663822, 12.901205], [8.770932, 0.168693, 15.829801], [9.829034, 2.001791, 14.366917], [7.710472, 1.998034, 12.910522], [5.598642, 5.666194, 15.829547], [6.654529, 7.497876, 14.365071], [4.542333, 7.496957, 12.896488], [5.594849, 2.002383, 15.831122], [6.654692, 3.833524, 14.368502], [4.541365, 3.839973, 12.903993], [11.940212, 9.328707, 15.83078], [6.654079, 0.168877, 14.367522], [4.533988, 0.175428, 12.900442], [2.424304, 3.832795, 15.830736], [3.481572, 5.665189, 14.364452], [14.057425, 5.666109, 12.892572], [2.423282, 0.169621, 15.829711], [3.482, 2.000971, 14.366156], [1.365457, 2.004135, 12.89627], [5.59806, 9.328441, 15.831572], [0.310113, 0.169144, 14.364597], [10.88232, 0.16364, 12.895724]]}}, "notes_on_the_results": {"warnings": ["One barrier is too near zero for this method to settle the type of alignment."]}, "run_times": ["r²SCAN+rVV10 relaxation of a free sheet in VASP, on 9×9 k-points, 2 runs (3 atoms): 196 to 256 s each on 16 vCPUs (AMD EPYC, Intel Xeon).", "r²SCAN and HSE06 bands of a free sheet in VASP, on 18×18 k-points, 2 runs (3 atoms): 174 to 285 s each on 16 vCPUs (AMD EPYC, Intel Xeon).", "r²SCAN bands of a free sheet with spin–orbit coupling in VASP, on 36×36 k-points, 2 runs (3 atoms): 240 to 313 s each on 16 vCPUs (AMD EPYC, Intel Xeon).", "r²SCAN+rVV10 search for the stack's spacing in VASP, on 2×2 k-points (75 atoms): 392 s on 60 vCPUs (Intel Xeon).", "r²SCAN+rVV10 relaxation of the stack in VASP, on 2×2 k-points (75 atoms): 1,219 s on 60 vCPUs (Intel Xeon).", "r²SCAN+rVV10 energy and dipole of the stack in VASP, on 2×2 k-points (75 atoms): 679 s on 60 vCPUs (Intel Xeon).", "r²SCAN+rVV10 energy and dipole of the stack's lower sheet in VASP, on 2×2 k-points (39 atoms): 192 s on 60 vCPUs (Intel Xeon).", "r²SCAN+rVV10 energy and dipole of the stack's upper sheet in VASP, on 2×2 k-points (36 atoms): 1,970 s on 60 vCPUs (AMD EPYC)."]}